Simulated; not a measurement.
{"molecule": "GaCl2(NMe2)", "what": "The cross section and rate for the ionisation of dichloro(dimethylamido)gallium by electrons, with its polarisability, in the gas", "formula": "C2H6Cl2GaN", "ligands": {"NMe2": "dimethylamido"}, "about": "Each species is calculated as one molecule in vacuum, in its lowest form found. Molecules are chosen to fill series, and some have never been made.", "series": ["The ions of MCl2(NMe2), in the gas", "The ions of Ga(NMe2)X2, in the gas", "The ions of GaCl2X, in the gas", "The ions of GaClₙ(NMe2), in the gas", "The ions of GaCl₃₋ₙ(NMe2)ₙ, in the gas"], "method": {"structure": "The lowest form found of the neutral, a singlet, from starts that the learned potential OrbMol-v2 proposed. It was relaxed in ωB97X-D3(BJ), in PySCF.", "cross_section": "The binary-encounter-Bethe (BEB) model of Kim and Rudd (Phys. Rev. A 50, 3954), a formula with no fitted constant, on the binding and kinetic energies of Hartree–Fock orbitals from PySCF 2.15.1. Those are in def2-TZVP. The level with the largest share (99%) of the orbital that ωB97X-D3(BJ)'s ion lacks is moved to ωB97M-V's vertical ionisation energy, as is any that lies above that, and the others keep Hartree–Fock's energies, which are often too deep. The rates depend strongly on those levels, so they're rougher than the peak. It's the total over all the ions that a collision gives, but leaves out excitation followed by autoionisation. Orbitals of like energies are listed together. Atoms beyond Ne have that basis uncontracted, and SBKJC core potentials, after Huo and Kim (Chem. Phys. Lett. 319, 576). Ionisation from those cores is left out.", "on_G₀W₀'s_levels": "The same sum, on ωB97X-D3(BJ)'s orbitals in that basis, with their binding energies from PySCF's G₀W₀ (density-fitted, by analytic continuation), and with no level moved. Each estimates a band of the photoelectron spectrum, without spin–orbit coupling, though beyond about 20 eV a real band often breaks up into satellites. Levels that DFT puts deeper than 40 eV only keep DFT's energies, and are marked so. A level's make-up is Löwdin's, in the free atoms' orbitals.", "dipole_and_polarisability": "ωB97M-V without its VV10 term, in PySCF, with all electrons in x2c-TZVPPall and diffuse functions. The polarisability is the electronic part alone, from the dipole in small static fields."}, "checks_against_measurements": ["On 13 measured peak cross sections of main-group molecules (etchants, CO2 and halides of Si, Ga, Ge and Sn), BEB on Hartree–Fock's levels is off by a mean of 1.54 Å² (20.6%), and it misses the limits that were set beforehand (20% in values, 50% in their differences, and 85% of those with the right sign). Its mean signed error is -9.8%, and its largest is 3.71 Å². Its differences between related molecules are 38% off, and 10 of the 11 that are clearly not zero have the right sign. On those 13, BEB on G₀W₀'s levels is off by 22.7%, and misses the limits too. On 7 more (alcohols, oxides of nitrogen and C2H2), which are too few to judge, the two are off by 12.5% and 20.6%, or 16.1% and 19.5% with a rough value for SiMe4.", "The rates, and the cross sections away from the peak, aren't checked.", "On 240 measured photoelectron bands up to 20 eV, of 50 small closed-shell molecules with no metal (matched in order), G₀W₀ is off by a mean of 0.24 eV (1.6%) and at most 1.0 eV, which passes the limit of 3% that was set beforehand. On 58 measured first bands of closed shells, many with heavy atoms, G₀W₀ is off by a mean of 0.15 eV (1.3%) and at most 0.5 eV, which passes the limit of 3% that was set beforehand. Radicals' aren't checked.", "On 16 measured polarisabilities (of hydrides, halides, three metallocenes and OsO4), ωB97M-V is off by a mean of 0.31 Å³ (3.6%), which passes the limit of 6% that was set beforehand, as do its trends. It had no case like this one, so this counts as unchecked."], "vertical_ionisation_energy_eV": {"ωB97M-V": 8.81, "PBE0-D3(BJ)": 8.66, "r²SCAN-D4": 8.56, "B2GP-PLYP-D3(BJ)": 8.83, "CCSD(T)": 8.93}, "Hartree–Fock_orbitals_[binding_eV,kinetic_eV,electrons]": [[10.0, 41.9, 2, "moved to the ionisation energy"], [12.5, 25.1, 4], [12.6, 34.1, 2], [13.1, 22.2, 2], [13.5, 31.9, 2], [13.8, 28.3, 2], [14.4, 33.6, 2], [15.0, 27.6, 2], [15.8, 24.5, 2], [16.8, 34.6, 2], [17.2, 27.0, 2], [18.2, 30.0, 2], [23.1, 42.7, 2], [26.2, 38.1, 2], [29.2, 32.3, 4], [32.2, 139.5, 2], [33.5, 342.4, 8], [34.0, 252.6, 2], [124.6, 166.7, 6], [180.5, 88.5, 2], [306.4, 435.9, 4], [423.5, 601.9, 2]], "BEB_cross_section_Å²": {"10 eV": 0.18, "12 eV": 0.487, "15 eV": 1.86, "20 eV": 5.43, "30 eV": 10.6, "50 eV": 15.0, "70 eV": 15.9, "100 eV": 15.6, "200 eV": 12.5, "500 eV": 7.53, "1000 eV": 4.65}, "its_peak": {"eV": 76, "Å²": 16.0}, "BEB_rate_coefficient_for_Maxwellian_electrons_m³_per_s": {"kT = 2 eV": {"value": 3.5e-16, "with_the_methods'_highest_and_lowest_ionisation_energies": [3.3e-16, 3.9e-16]}, "kT = 3 eV": {"value": 2.8e-15, "with_the_methods'_highest_and_lowest_ionisation_energies": [2.8e-15, 3e-15]}, "kT = 5 eV": {"value": 1.9e-14, "with_the_methods'_highest_and_lowest_ionisation_energies": [1.9e-14, 2e-14]}, "kT = 10 eV": {"value": 1.1e-13, "with_the_methods'_highest_and_lowest_ionisation_energies": [1e-13, 1.1e-13]}}, "on_G₀W₀'s_levels": {"G₀W₀_levels_[binding_eV,kinetic_eV,electrons,make-up]": [[9.1, 43.6, 2, "67% N 2p"], [11.8, 26.1, 4, "98% Cl 3p"], [11.8, 36.9, 2, "76% Cl 3p"], [12.4, 22.5, 2, "86% Cl 3p"], [12.7, 33.0, 2, "34% Cl 3p, 20% C 2p"], [13.0, 30.3, 2, "81% Cl 3p"], [13.6, 33.8, 2, "49% C 2p, 29% H 1s"], [14.3, 28.2, 2, "59% C 2p, 38% H 1s"], [15.0, 25.6, 2, "47% Cl 3p"], [15.6, 36.1, 2, "46% C 2p, 29% N 2p"], [15.9, 27.4, 2, "51% C 2p, 24% H 1s"], [16.9, 31.1, 2, "30% C 2p, 26% N 2p"], [20.6, 47.6, 2, "30% H 1s, 23% C 2s"], [23.3, 42.4, 2, "47% C 2s, 31% H 1s"], [24.6, 107.7, 2, "62% Cl 3s, 24% Ga 3d"], [25.1, 121.7, 2, "58% Cl 3s, 29% Ga 3d"], [27.0, 309.1, 2, "85% Ga 3d"], [27.3, 249.5, 4, "72% Ga 3d, 23% Cl 3s"], [27.4, 353.6, 4, "100% Ga 3d"], [28.3, 78.9, 2, "42% N 2s, 20% C 2s"], [106.5, 165.5, 6, "100% Ga 3p", "DFT's"], [157.3, 87.9, 2, "99% Ga 3s", "DFT's"], [280.4, 435.5, 4, "99% C 1s", "DFT's"], [392.5, 601.4, 2, "100% N 1s", "DFT's"]], "BEB_cross_section_Å²": {"10 eV": 0.116, "12 eV": 0.444, "15 eV": 2.34, "20 eV": 6.38, "30 eV": 12.0, "50 eV": 16.5, "70 eV": 17.4, "100 eV": 17.0, "200 eV": 13.6, "500 eV": 8.22, "1000 eV": 5.08}, "its_peak": {"eV": 74, "Å²": 17.4}, "BEB_rate_coefficient_for_Maxwellian_electrons_m³_per_s": {"kT = 2 eV": 3.8e-16, "kT = 3 eV": 3.3e-15, "kT = 5 eV": 2.2e-14, "kT = 10 eV": 1.2e-13}, "agreement": "Its first level, at 9.13 eV, is 4% above ωB97M-V's vertical ionisation energy. Its peak is 9% above that on Hartree–Fock's levels, and its rate at kT = 3 eV is 15% above theirs."}, "in_ωB97M-V": {"dipole_moment_D": 2.61, "mean_polarisability_Å³": 13.3}, "atoms_in_ωB97X-D3(BJ)_Å": "Ga 0.000 0.000 0.000; Cl 0.519 0.280 2.040; Cl -2.057 -0.069 -0.526; C 0.971 -0.371 -2.657; N 1.271 -0.174 -1.252; C 2.688 -0.132 -0.947; H -0.108 -0.394 -2.821; H 1.391 -1.318 -3.021; H 1.392 0.439 -3.267; H 3.182 -1.069 -1.238; H 2.848 0.018 0.122; H 3.182 0.688 -1.484", "run_times": ["ωB97X-D3(BJ) relaxations of a neutral species, with its vibrations, and its single points in four functionals and with spin–orbit coupling, and its ions at that structure, its Hartree–Fock orbitals and its dipole in small fields, in PySCF (12 atoms): 716 s on 8 vCPUs (AMD EPYC).", "ωB97X-D3(BJ) single points of a neutral and its cation, with the neutral's Hartree–Fock orbitals and G0W0 levels, in PySCF (12 atoms): 113 s on 4 vCPUs (AMD EPYC)."]}